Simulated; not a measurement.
{"formula": "La2AuGe3", "space_group": "C2/m", "property": "Bader charges", "method": {"name": "r²SCAN, with Bader's analysis of the density", "program": "our DFT code", "known_error": "In our tests on over 100 crystals, our DFT code's and VASP's mean charges of an element differed by 0.01 e in the median, and by about 0.3 e at most, in perchlorates, where our DFT code's match a calculation with all the electrons."}, "notes": ["Sites are numbered by element in the order of the structure's list, and are given only where an element's atoms differ by 0.05 e or more.", "A Bader charge is not an oxidation state: in a salt it's usually smaller, and in an alloy it also counts how the atoms share the space.", "Our own script averages the atoms' charges, and gives any maximum of the density on a bond between two like atoms of a non-metal or metalloid to those atoms.", "Electrons between the atoms, as in an electride, count as an atom's unless the density has a maximum there.", "The values leave out spin–orbit coupling."], "values": {"mean_charges_e": {"La": 1.53, "Au": -1.21, "Ge": -0.62}, "charges_of_unlike_sites_e": {"La1": 1.56, "La2": 1.5}, "mean_basin_volumes_Å3": {"La": 23.0, "Au": 27.5, "Ge": 23.3}}, "structure": {"cell": {"a": 9.027, "b": 8.565, "c": 8.674, "beta": 121.19}, "sites": [["La", "4g", 0, 0.2477, 0], ["La", "4i", 0.2468, 0, 0.4972], ["Au", "4i", 0.308, 0, 0.1654], ["Ge", "4i", 0.1985, 0, 0.83], ["Ge", "8j", 0.051, 0.2489, 0.665]], "relaxed_in": "r²SCAN", "starting_structure": "a calculated one from the Alexandria database"}, "ground_state": {"method": "r²SCAN", "program": "our DFT code", "energy_above_hull_meV_per_atom": 0, "magnetic_order": "none"}, "run_times": {"this_property": ["Our DFT code, r²SCAN single point with Bader charges (12 atoms, 360 k-points): 20 s on 16 vCPUs (AMD EPYC)."]}}